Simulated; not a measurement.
{"formula": "CdIn2S4", "space_group": "Fd-3m", "property": "refractive index and optical absorption", "method": {"name": "r²SCAN by independent particles, moved to HSE06's gap, without excitons, local fields, phonons or spin–orbit coupling", "program": "dft", "known_error": "In our tests on 54 crystals with direct gaps over 1.2 eV, it missed the refractive index measured below the gap by 3% on average, while Abbe numbers were about a quarter too high, and absorption near the edge was often only half the measured."}, "notes": ["The onsets share the error of HSE06's gap. In our tests on 150 semiconductors to which it gave 1 to 4 eV, HSE06 missed the measured gap by 0.3 eV on average, and was up to about 1 eV too narrow in ionic ones.", "The remaining notes are on the crystal's structure and ground state.", "The gap in r²SCAN is typically 20 to 30% too narrow, by our tests."], "caution": "Some of these results are doubtful; see the notes after them.", "values": {"refractive_index_at_long_wavelengths": 2.49, "electronic_permittivity": 6.19, "refractive_index_at_589_nm": 2.66, "abbe_number": null, "onset_of_direct_absorption_at_1_per_μm_eV": 2.55, "onset_above_band_gap_eV": 0.34, "onset_of_direct_absorption_at_10_per_μm_eV": 3.56, "direct_absorption_at_589_nm_per_μm": 0, "efficiency_of_an_ideal_solar_cell_0.5_μm_thick_by_direct_absorption_percent": 10.0}, "measured": ["Measured: electronic permittivity 6.5.", "Measured: refractive index 2.55."], "structure": {"origin_choice": 2, "cell": {"a": 10.919}, "sites": [["Cd", "8a", 0.125, 0.125, 0.125], ["In", "16d", 0.5, 0.5, 0.5], ["S", "32e", 0.2595, 0.2595, 0.2595]], "relaxed_in": "r²SCAN", "starting_structure": "a measured one from the Crystallography Open Database"}, "ground_state": {"method": "r²SCAN", "program": "dft", "energy_above_hull_meV_per_atom": 0, "magnetic_order": "none"}, "notes_on_the_results": {"notes": ["Every transition is moved up by 0.45 eV, which makes the least direct gap 2.34 eV, as in HSE06. The band gap in HSE06 is 2.21 eV, and without phonons nothing is absorbed between the two.", "The transition across r²SCAN's least direct gap, at Γ, is forbidden or nearly so: its Kane energy 2|p|²/m is under 0.01 eV. The first transition at that point whose mean Kane energy is 1 eV or more lies 0.21 eV higher.", "Up to 9 eV, the mean ε₂, smoothed, has peaks of 12 at 5.3 eV and 11 at 6.7 eV.", "The index rises by 0.2278 from 656 to 486 nm, for an Abbe number of 7.3, which doesn't count, since the crystal absorbs at or near those wavelengths.", "Sunlight (AM1.5G) offers 10.4 mA/cm² above the band gap of 2.21 eV, of which a film 500 nm thick on a mirror, with no reflection at its front, absorbs 5.8 by direct transitions. With only the radiative loss of a perfect absorber with that gap, a film's efficiency would be 10.0%.", "The remaining notes are on the crystal's structure and ground state.", "Learned potentials relaxed some other structures of this formula and put them higher, and DFT didn't calculate them, so one may still be lower."]}, "run_times": {"this_property": ["HSE06 single point with band energies (14 atoms, 3×3×3 k-mesh, bands at 4 k-points): 17 s on 16 vCPUs (AMD EPYC).", "r²SCAN single point with independent-particle optics, 2 runs (14 atoms, 4×4×4 k-mesh): 11 s (1 k-point for the optics, 24 empty bands) and 88 s (61 empty bands) on 4 vCPUs (AMD EPYC).", "Together these used 11 vCPU-minutes."]}}